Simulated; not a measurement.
{"formula": "V5MoFe4", "space_group": "P4/mmm", "property": "magnetic moments under pressure", "method": {"name": "r²SCAN, from cells of slightly less and more volume with the shape and atoms relaxed, at 0 K", "program": "dft", "known_error": "In our tests of r²SCAN on three strongly magnetic metals, the net moment's fall with pressure was within 12% of the measured one in two of them, but three times too small in YFe₂, and in 29 crystals whose d ln m/d ln V was 1 or more, another meta-GGA found no magnetic order in half, and typically differed by a factor of two in the rest."}, "notes": ["The remaining notes are on the crystal's structure and ground state.", "r²SCAN puts the magnetic metals Cr, Fe and Co too low in energy beside many of their compounds, so one that has been made can seem unstable, most of all where that element is among its competing phases.", "r²SCAN can give a metal moments that are too large, or that the real one lacks, and can choose the wrong order.", "r²SCAN's large moments on V made several metals' volumes over 5% too large in our tests."], "structure": {"cell": {"a": 2.981, "c": 14.743}, "sites": [["V", "1a", 0, 0, 0], ["V", "2g", 0, 0, 0.1983], ["V", "2g", 0, 0, 0.3965], ["Mo", "1d", 0.5, 0.5, 0.5], ["Fe", "2h", 0.5, 0.5, 0.0998], ["Fe", "2h", 0.5, 0.5, 0.2973]], "relaxed_in": "r²SCAN", "starting_structure": "a calculated one from the Alexandria database"}, "values": {"log_moment_slope_with_log_volume": 2.58, "hydrostatic_bulk_modulus_GPa": 136}, "ground_state": {"method": "r²SCAN", "program": "dft", "energy_above_hull_meV_per_atom": 57, "magnetic_order": "ferrimagnetic"}, "notes_on_the_results": {"notes": ["With 2% less and more volume (steps of 0.02 in ln V), and the shape and atoms relaxed, in the same magnetic order, the pressure changes by +2.82 and −2.63 GPa, which is a bulk modulus of 136 GPa. Each 1% of volume changes a by 0.32% and c by 0.36%.", "The integral of the spin density's size, which is 1.83 μB per atom, changes by −5.28% when squeezed and by +5.03% when stretched, so d ln m/d ln V is 2.58. The net moment changes by +0.119 and −0.126 μB per formula unit."]}, "run_times": {"this_property": ["r²SCAN relaxation in a fixed cell, 5 runs (10 atoms, 676 k-points, spin-polarised): from 30 s (4 steps) to 48 s (3 steps) on 16 vCPUs, summing to 3.2 min."]}}